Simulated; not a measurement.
{"material": "amorphous Al₀.₉Ca₀.₁O₁.₄₅ on GaN", "family": "amorphous insulators on GaN and silicon carbide", "design": {"channel": "GaN", "host": "Al", "guest": "Ca", "share": 0.1, "nitrogen": 0}, "what": "one cell of amorphous Al₀.₉Ca₀.₁O₁.₄₅", "formula": "Al46Ca5O74", "method": "Quenched from the melt with the learned potential PET-MAD, which also gave the vibrations, and relaxed with its cell in r²SCAN (our DFT code). The gap with vibrations is from one snapshot, so its difference from the gap at rest is noisy. A gap is at Γ. It passes over one filled level for every 20 anions, and up to as many empty ones that are spread over fewer than ten atoms. Our DFT code is version 0.2.0, and VASP is version 6.6.1, in our patched build r10. PET-MAD gives forces in two ways, as the gradient of its energy and by a quicker direct prediction, which needn't agree with it. This cell was quenched with the gradient, and the glasses in the method's own check against measurements with the direct forces. The optical permittivity is from r²SCAN in VASP.", "check_against_measurements": {"summary": "Barriers for holes were compared with 18 photoemission values from three groups, mostly of simple oxides on GaN. A change of insulator within one group's values was 0.63 eV off, against 1.03 eV for predicting no change, but among the metal oxides alone it was hardly better than predicting no change. Barriers for electrons failed the same check (1.6 eV off, no better than no change), and oxynitrides, the interface's own dipole and the other properties are unchecked.", "properties": {"barrier for holes": {"bar": "missed, with an error in a change of 0.63 eV, where 0.5 was allowed and predicting no change gives 1.03", "least_change_taken_as_resolved": "0.65 eV"}}, "failed": {"barrier for electrons": "an error in a change of 1.63 eV, against a bar of 0.50 and 1.60 for predicting no change"}}, "known_limit": "Against 12 measured cases on GaN and SiC, ten of this method's conduction edges were within about 0.8 eV, as often high as low. MgO's was about 3 eV too low, and that of an oxide of Al and Ti 1.5 eV too high. So a change in the barrier for electrons between insulators was no better than predicting none.", "caveats": ["By our own rule, a cell is partly crystallised if its cations' strongest Bragg peak is over half a perfect crystal's. Glassy ones have 0.15 to 0.4 of it, and some lie between.", "The hybrid's gaps of these glasses can miss those of real films by about 2 eV either way. Silica's is 9.9 eV against a measured 8.9 (Afanas'ev and Stesmans, 2000), and MgO's barriers on GaN are 2.3 eV for holes and 0.1 for electrons, against a measured 1.2 and 2.8 (Supardan and colleagues, 2019)."], "quench_ps": 13.8, "partly_crystallised": false, "density_g_cm3": 2.78, "optical_permittivity_zz": 2.608, "gap_ev": {"r2scan": 4.438, "hse06": 5.491, "dielectric_dependent_pbe0": 7.526, "dielectric_dependent_pbe0_with_vibrations": 7.063}, "cations": {"Al": {"anions_around": 4.283, "median_bond_angstrom": 1.788}, "Ca": {"anions_around": 4.8, "median_bond_angstrom": 2.392}}, "largest_force_left_ev_angstrom": 0.043, "structure_from_learned_potential": {"lattice_angstrom": [[11.645, 0.0, 0.0], [0.0, 11.645, 0.0], [0.0, 0.0, 11.645]], "sites_fractional": [["Al", 0.6428, 0.3249, 0.6142], ["O", 0.721, 0.035, 0.84], ["O", 0.5434, 0.2884, 0.4883], ["O", 0.7206, 0.672, 0.6386], ["Al", 0.2303, 0.662, 0.4414], ["O", 0.3273, 0.567, 0.7185], ["O", 0.6011, 0.8536, 0.8887], ["Al", 0.6069, 0.566, 0.677], ["Ca", 0.7872, 0.8616, 0.9402], ["Ca", 0.1818, 0.1076, 0.6375], ["Al", 0.3841, 0.6923, 0.6607], ["O", 0.0695, 0.0079, 0.7776], ["O", 0.8212, 0.5599, 0.2002], ["Al", 0.2047, 0.2961, 0.8819], ["O", 0.2989, 0.7458, 0.5476], ["Al", 0.9694, 0.9446, 0.4544], ["O", 0.5799, 0.5267, 0.0571], ["O", 0.1821, 0.623, 0.1701], ["O", 0.2783, 0.1752, 0.9267], ["O", 0.9992, 0.5904, 0.024], ["O", 0.9008, 0.1848, 0.6617], ["Al", 0.4226, 0.0011, 0.5408], ["O", 0.3234, 0.3743, 0.5542], ["Al", 0.4167, 0.9312, 0.7453], ["O", 0.1813, 0.7798, 0.3674], ["Al", 0.8748, 0.2343, 0.0218], ["O", 0.7228, 0.2217, 0.015], ["O", 0.5639, 0.0572, 0.0435], ["Al", 0.5899, 0.9997, 0.902], ["O", 0.0036, 0.6594, 0.2812], ["Al", 0.4206, 0.1369, 0.9779], ["Al", 0.801, 0.1452, 0.7797], ["O", 0.1134, 0.0297, 0.0066], ["Al", 0.2344, 0.2728, 0.2774], ["Al", 0.0717, 0.6363, 0.6527], ["O", 0.3873, 0.587, 0.171], ["Al", 0.0558, 0.1158, 0.8841], ["Al", 0.0024, 0.3472, 0.4321], ["O", 0.9125, 0.3771, 0.9871], ["O", 0.5771, 0.6194, 0.8287], ["Al", 0.8568, 0.1543, 0.5171], ["Al", 0.0917, 0.6541, 0.9293], ["Al", 0.0549, 0.3919, 0.0396], ["O", 0.8492, 0.0103, 0.5108], ["O", 0.9265, 0.6146, 0.633], ["Al", 0.9756, 0.56, 0.1696], ["O", 0.1078, 0.9759, 0.5126], ["Al", 0.992, 0.1444, 0.2652], ["O", 0.9618, 0.9991, 0.3044], ["Al", 0.6745, 0.5749, 0.944], ["O", 0.2918, 0.3749, 0.1831], ["O", 0.908, 0.1543, 0.8935], ["O", 0.9555, 0.207, 0.4044], ["O", 0.8141, 0.6011, 0.8551], ["Ca", 0.4959, 0.3763, 0.1352], ["O", 0.6701, 0.3927, 0.3064], ["Al", 0.8148, 0.5554, 0.5485], ["O", 0.1639, 0.4304, 0.9437], ["Al", 0.1995, 0.1416, 0.0704], ["O", 0.0714, 0.349, 0.5708], ["O", 0.3997, 0.7848, 0.7825], ["O", 0.5203, 0.9365, 0.6367], ["Al", 0.1168, 0.8849, 0.0378], ["O", 0.8921, 0.8176, 0.7791], ["Al", 0.8883, 0.9178, 0.199], ["O", 0.1395, 0.1674, 0.2195], ["Al", 0.3983, 0.2572, 0.4846], ["Al", 0.6923, 0.1086, 0.1203], ["O", 0.1028, 0.5872, 0.7911], ["O", 0.2764, 0.5327, 0.3809], ["O", 0.5075, 0.6478, 0.5929], ["O", 0.2998, 0.948, 0.641], ["O", 0.1442, 0.5733, 0.5377], ["O", 0.0806, 0.8062, 0.9127], ["O", 0.2972, 0.3793, 0.796], ["O", 0.3688, 0.1389, 0.5681], ["O", 0.2279, 0.8203, 0.1152], ["O", 0.8968, 0.1852, 0.1597], ["O", 0.4452, 0.73, 0.0248], ["O", 0.7042, 0.4271, 0.9], ["O", 0.1063, 0.7864, 0.6642], ["Ca", 0.4561, 0.0558, 0.2566], ["Al", 0.0344, 0.8642, 0.7756], ["O", 0.1456, 0.3511, 0.376], ["Al", 0.7355, 0.69, 0.178], ["Al", 0.8522, 0.4544, 0.8704], ["Al", 0.835, 0.6881, 0.7334], ["O", 0.7781, 0.6234, 0.4148], ["O", 0.6325, 0.1606, 0.2572], ["O", 0.0139, 0.8472, 0.1425], ["Al", 0.1209, 0.7532, 0.2306], ["Al", 0.1947, 0.862, 0.5607], ["O", 0.7177, 0.7007, 0.0304], ["O", 0.9466, 0.8, 0.4652], ["O", 0.8153, 0.7966, 0.2546], ["O", 0.6016, 0.6935, 0.2418], ["O", 0.1055, 0.232, 0.7805], ["O", 0.3442, 0.1145, 0.113], ["O", 0.9164, 0.4057, 0.7511], ["O", 0.7861, 0.984, 0.1101], ["O", 0.738, 0.2418, 0.5017], ["Al", 0.2688, 0.5152, 0.2303], ["Al", 0.7788, 0.4898, 0.3285], ["O", 0.7099, 0.4625, 0.6022], ["O", 0.3575, 0.2211, 0.346], ["Al", 0.65, 0.2616, 0.3753], ["O", 0.0927, 0.2408, 0.0044], ["Al", 0.2384, 0.5218, 0.8401], ["O", 0.4639, 0.9472, 0.4112], ["Al", 0.5196, 0.6435, 0.1296], ["Al", 0.8902, 0.7163, 0.3626], ["Al", 0.3013, 0.6879, 0.0766], ["Al", 0.383, 0.4275, 0.685], ["O", 0.8892, 0.4461, 0.4307], ["O", 0.6838, 0.2474, 0.7551], ["O", 0.0371, 0.4244, 0.1838], ["O", 0.53, 0.418, 0.6894], ["O", 0.501, 0.2687, 0.9611], ["Al", 0.5053, 0.7419, 0.8865], ["O", 0.4468, 0.032, 0.8558], ["Al", 0.1998, 0.4366, 0.4914], ["O", 0.2454, 0.6357, 0.9453], ["Al", 0.6376, 0.2924, 0.9019], ["Al", 0.9976, 0.3022, 0.6954], ["Ca", 0.5976, 0.7993, 0.4999]]}, "structure_after_r2scan": {"lattice_angstrom": [[11.807, 0.094, 0.151], [0.094, 11.861, -0.094], [0.151, -0.094, 11.202]], "sites_fractional": [["Al", 0.6456, 0.3232, 0.6141], ["O", 0.7275, 0.0326, 0.8336], ["O", 0.5458, 0.2824, 0.4908], ["O", 0.7263, 0.6558, 0.6524], ["Al", 0.2392, 0.6527, 0.4422], ["O", 0.3308, 0.5634, 0.7211], ["O", 0.6021, 0.8541, 0.881], ["Al", 0.6091, 0.5609, 0.6783], ["Ca", 0.7793, 0.8557, 0.9466], ["Ca", 0.1801, 0.0991, 0.631], ["Al", 0.3889, 0.6846, 0.6616], ["O", 0.0606, 0.0077, 0.7743], ["O", 0.8158, 0.5646, 0.1978], ["Al", 0.203, 0.2959, 0.8797], ["O", 0.3108, 0.7386, 0.5436], ["Al", 0.9668, 0.9516, 0.4633], ["O", 0.5778, 0.5222, 0.0683], ["O", 0.1833, 0.6257, 0.1858], ["O", 0.2807, 0.1752, 0.9158], ["O", 0.9951, 0.6153, 0.0299], ["O", 0.9046, 0.2017, 0.6635], ["Al", 0.4142, 0.9923, 0.5244], ["O", 0.3275, 0.3682, 0.5567], ["Al", 0.4152, 0.9249, 0.7343], ["O", 0.1761, 0.7754, 0.3852], ["Al", 0.8683, 0.2384, 0.027], ["O", 0.7204, 0.2234, 0.0188], ["O", 0.5659, 0.0557, 0.0356], ["Al", 0.5931, 0.9987, 0.8869], ["O", 0.9955, 0.6661, 0.2884], ["Al", 0.4212, 0.139, 0.9658], ["Al", 0.8056, 0.1438, 0.776], ["O", 0.1155, 0.0301, 0.0066], ["Al", 0.2431, 0.2742, 0.2686], ["Al", 0.0722, 0.6391, 0.6508], ["O", 0.3858, 0.5903, 0.1744], ["Al", 0.0526, 0.1174, 0.8833], ["Al", 0.0103, 0.3559, 0.4235], ["O", 0.9106, 0.3777, 0.9975], ["O", 0.5735, 0.6167, 0.8348], ["Al", 0.8644, 0.167, 0.5164], ["Al", 0.095, 0.6633, 0.933], ["Al", 0.0526, 0.3822, 0.0474], ["O", 0.8576, 0.0267, 0.5311], ["O", 0.9304, 0.6147, 0.6311], ["Al", 0.9697, 0.5682, 0.1721], ["O", 0.1089, 0.973, 0.5046], ["Al", 0.9998, 0.1438, 0.266], ["O", 0.9553, 0.0066, 0.3092], ["Al", 0.6683, 0.5713, 0.9501], ["O", 0.2895, 0.3767, 0.1673], ["O", 0.907, 0.1581, 0.8957], ["O", 0.9677, 0.2149, 0.4062], ["O", 0.8108, 0.6009, 0.8724], ["Ca", 0.4957, 0.3728, 0.1424], ["O", 0.675, 0.3908, 0.3041], ["Al", 0.8163, 0.5514, 0.5544], ["O", 0.1505, 0.4295, 0.9414], ["Al", 0.2037, 0.1385, 0.0641], ["O", 0.0764, 0.359, 0.5687], ["O", 0.4036, 0.7838, 0.782], ["O", 0.5136, 0.9282, 0.6161], ["Al", 0.1161, 0.8885, 0.0431], ["O", 0.8981, 0.8079, 0.7891], ["Al", 0.8831, 0.9205, 0.2065], ["O", 0.1471, 0.1674, 0.2207], ["Al", 0.4028, 0.2539, 0.4805], ["Al", 0.6874, 0.1052, 0.1145], ["O", 0.1069, 0.5933, 0.7918], ["O", 0.2894, 0.5244, 0.3827], ["O", 0.5125, 0.6382, 0.59], ["O", 0.2966, 0.9415, 0.6305], ["O", 0.1503, 0.5707, 0.5377], ["O", 0.0906, 0.8117, 0.9109], ["O", 0.2996, 0.3806, 0.8021], ["O", 0.3638, 0.1306, 0.548], ["O", 0.2212, 0.8189, 0.1235], ["O", 0.9076, 0.1904, 0.162], ["O", 0.4433, 0.7342, 0.0316], ["O", 0.7056, 0.4253, 0.9028], ["O", 0.106, 0.7861, 0.6545], ["Ca", 0.4578, 0.0571, 0.2444], ["Al", 0.0347, 0.8644, 0.7731], ["O", 0.155, 0.3547, 0.3697], ["Al", 0.7265, 0.6911, 0.1897], ["Al", 0.8524, 0.4569, 0.8802], ["Al", 0.8388, 0.6818, 0.7431], ["O", 0.7771, 0.6218, 0.4184], ["O", 0.6304, 0.1595, 0.2554], ["O", 0.0115, 0.8523, 0.151], ["Al", 0.114, 0.7539, 0.2401], ["Al", 0.1946, 0.8535, 0.5399], ["O", 0.6889, 0.703, 0.0414], ["O", 0.9334, 0.8131, 0.4706], ["O", 0.8067, 0.7997, 0.2585], ["O", 0.5919, 0.6933, 0.2605], ["O", 0.106, 0.2311, 0.7762], ["O", 0.3453, 0.1129, 0.1051], ["O", 0.925, 0.4169, 0.7563], ["O", 0.7853, 0.9865, 0.113], ["O", 0.7419, 0.2438, 0.4966], ["Al", 0.2697, 0.5127, 0.2276], ["Al", 0.7797, 0.4878, 0.3286], ["O", 0.7105, 0.4567, 0.5975], ["O", 0.3719, 0.2342, 0.3306], ["Al", 0.6532, 0.2614, 0.3721], ["O", 0.0977, 0.239, 0.0043], ["Al", 0.235, 0.52, 0.8437], ["O", 0.4452, 0.9336, 0.3868], ["Al", 0.5186, 0.645, 0.1348], ["Al", 0.8805, 0.7224, 0.3728], ["Al", 0.3007, 0.6902, 0.0844], ["Al", 0.3886, 0.4258, 0.6885], ["O", 0.8919, 0.4474, 0.4287], ["O", 0.6871, 0.2442, 0.7536], ["O", 0.0305, 0.4346, 0.1909], ["O", 0.5335, 0.4153, 0.6955], ["O", 0.5026, 0.2664, 0.9592], ["Al", 0.5083, 0.7448, 0.8887], ["O", 0.451, 0.0308, 0.843], ["Al", 0.2053, 0.4329, 0.4951], ["O", 0.2441, 0.6319, 0.9532], ["Al", 0.6386, 0.2939, 0.9016], ["Al", 0.0024, 0.3104, 0.6964], ["Ca", 0.5592, 0.7795, 0.4554]]}, "run_times": ["r²SCAN and HSE06 on the channel's crystal in our DFT code (4 atoms): 11 s on 16 vCPUs (Intel Xeon).", "melt and quench of the insulator on the channel with PET-MAD, 10 runs (302 atoms): 828 to 2,886 s each on 16 vCPUs (AMD EPYC, Intel Xeon).", "r²SCAN relaxation of the stack in our DFT code, 10 runs (392 atoms): 295 to 437 s each on 16 vCPUs (AMD EPYC, Intel Xeon).", "melt, quench and vibrations of the glass with PET-MAD, on its energy's gradient, 6 runs (125 atoms): 2,494 to 4,776 s each on 4 vCPUs (AMD EPYC, Intel Xeon).", "r²SCAN relaxation of the glass in our DFT code, 6 runs (125 atoms): 129 to 292 s each on 16 vCPUs (AMD EPYC, Intel Xeon).", "levels of the glass in our DFT code, once with HSE06 and twice with dielectric-dependent PBE0, 6 runs (125 atoms): 138 to 217 s each on 16 vCPUs (AMD EPYC)."]}